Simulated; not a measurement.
{"formula": "KBaFe2Cl8", "space_group": "P-1", "property": "relaxed structure and formation energy", "method": {"name": "r²SCAN+U+rVV10 (U = 2.5 eV on Fe)", "program": "dft", "known_error": "On oxides and halides with a U in our tests, it missed measured formation enthalpies by 0.03 eV per atom and volumes by 2% on average. Its competing phases and elements may have used any of our builds. Put on one zero, their energies agreed within 0.13 meV per atom in nine of ten, but about one magnetic run in fifty ended in another state."}, "notes": ["A learned potential took the relaxation's first steps, and DFT finished it. No distortion of lower symmetry was looked for, except any that an order of spins or orbitals brings, so the crystal may be unstable against one.", "The hull is built from a list of measured and predicted phases of these elements, in the same method. Most of those were relaxed by a learned potential and then loosely by DFT, which in a few left the potential's cell as it was.", "The energies of the metals with a U, and of O₂, F₂ and Cl₂, each have a shift that is fitted to measured formation enthalpies.", "The states at the Fermi level are averaged over about 0.1 eV.", "A label such as Cl1 counts that element's sites, in the structure's order.", "The formation energy is relative to bcc K, bcc Ba, Fe's fitted energy and Cl₂'s fitted energy.", "Our list of phases has no other structure of this formula, so none was compared.", "r²SCAN+U+rVV10 can choose the wrong magnetic order, or give one to a crystal that really has none.", "With a U, an order of the d orbitals can distort a crystal far more than it really does."], "caution": "Some of these results are doubtful; see the notes after them.", "values": {"formation_energy_eV_per_atom": -1.714, "energy_above_hull_meV_per_atom": 75, "band_gap_eV": 0.0, "states_at_fermi_level_per_eV_per_atom": 0.7, "unenhanced_sommerfeld_coefficient_mJ_per_K2_per_mol_of_atoms": 1.65, "density_g_per_cm3": 2.77, "volume_Å3_per_atom": 28.57, "magnetic_order": "ferromagnetic", "kind_of_order_is_decided_in_this_method": false, "net_moment_μB_per_formula_unit": 9.0, "dimensions_of_bonding": 3, "is_polar": false, "nearest_neighbours_Å": {"Fe–Cl": 2.25, "K–Cl": 3.14, "Ba–Cl": 3.15}, "neighbours": {"K": "8 Cl at 3.14 to 3.38 Å [KCl₈ cube]", "Ba": "8 Cl (2 at 3.15, 4 at 3.16 and 2 at 3.23 Å) [BaCl₈ cube]", "Fe": "4 Cl (1 at 2.25 and 3 at 2.26 Å) [FeCl₄ tetrahedron, angles 103 to 113°]", "Cl1, Cl2, Cl3 and Cl4": "1 Fe at 2.25 to 2.26 Å, 1 Ba at 3.15 to 3.23 Å and 1 K at 3.14 to 3.38 Å"}, "lowest_mixture_of_other_formulas": [{"formula": "KFeCl4", "space_group": "P2_1/c", "share_of_atoms": 0.5, "formation_energy_eV_per_atom": -1.492, "structure_is_from": "the Materials Project"}, {"formula": "BaCl2", "space_group": "Pnma", "share_of_atoms": 0.25, "formation_energy_eV_per_atom": -2.955, "structure_is_from": "the Materials Project"}, {"formula": "FeCl2", "space_group": "C2/m", "share_of_atoms": 0.25, "formation_energy_eV_per_atom": -1.217, "structure_is_from": "the Materials Project"}], "energy_above_that_mixture_meV_per_atom": 75}, "structure": {"cell": {"a": 7.046, "b": 7.184, "c": 7.308, "alpha": 89.86, "beta": 74.58, "gamma": 74.59}, "sites": [["K", "1a", 0, 0, 0], ["Ba", "1g", 0, 0.5, 0.5], ["Fe", "2i", 0.4065, 0.8145, 0.308], ["Cl", "2i", 0.2488, 0.2801, 0.7747], ["Cl", "2i", 0.2721, 0.7558, 0.6126], ["Cl", "2i", 0.2734, 0.6412, 0.1429], ["Cl", "2i", 0.2956, 0.1268, 0.2459]], "relaxed_in": "r²SCAN+U+rVV10 (U = 2.5 eV on Fe)", "before_relaxation": {"source": "a calculated one from the Alexandria database", "space_group": "P-3m1", "cell": {"a": 7.368, "c": 9.539}, "sites": [["K", "1a", 0, 0, 0], ["Ba", "1b", 0, 0, 0.5], ["Fe", "2d", "1/3", "2/3", 0.3297], ["Cl", "2d", "1/3", "2/3", 0.5606], ["Cl", "6i", 0.1659, 0.8341, 0.2506]]}}, "notes_on_the_results": {"notes": ["The crystal's relaxation moved far from the starting structure.", "The crystal's relaxation began in space group P-3m1 with 12 atoms in the primitive cell, and didn't keep that symmetry.", "Through its 8 Cl, Ba shares edges with 2 Fe, and corners with 4 Fe. Through its 4 Cl, Fe shares an edge with 1 Ba, and corners with 2 Ba. That count leaves out K.", "The magnetic order is undecided, since the lowest states are too close to rank with confidence.", "Occupations of the d shells' natural orbitals, out of 1 for each spin, with U = 2.5 eV on Fe: Fe, majority 1.00 × 5 and minority 0.59, 0.15, 0.14, 0.13, 0.08.", "The electrons with a U may settle in several states, and this is the lowest that a search found in this cell. The orbitals with a U have less symmetry than the starting structure, and the atoms were free to follow.", "Any gap is under 0.05 eV. Its Fermi level lies less than 0.1 eV above a gap of about 1.5 eV, with 1 electron between them for every 12 atoms, and about 0.1 eV below a gap of about 1.6 eV, with 1 hole between them for every 12 atoms.", "The crystal comes out as a metal with its U, which suits insulators: a U favours moments, and an order of charges or orbitals that would open a gap can be missed."]}, "run_times": {"relaxation_and_ground_state": ["The learned potential PET-OMat, first guess at the structure, which DFT may not use (12 atoms): 11 s on 4 vCPUs (AMD EPYC).", "r²SCAN+U+rVV10 single point, 2 runs (12 atoms, 36 k-points, spin-polarised): 54 s to 2.9 min each on 4 vCPUs (Intel Xeon).", "r²SCAN+U+rVV10 single point, 5 runs (spin-polarised, light settings): from 12 s (12 atoms, 100 k-points) to 25 s (24 atoms, 50 k-points) on 16 vCPUs, summing to 1.7 min.", "r²SCAN+U+rVV10 search for the lowest filling of the orbitals, 3 runs (12 atoms, spin-polarised, light settings): from 74 s (8 k-points) to 6.0 min (9 k-points) on 4 vCPUs (Intel Xeon), summing to 13 min.", "r²SCAN+U+rVV10 single point, 6 runs (12 atoms, spin-polarised): from 13 s (18 k-points, light settings) to 63 s (30 k-points) on 4 vCPUs (Intel Xeon), summing to 3.7 min.", "r²SCAN+U+rVV10 single point, 25 runs: from 10 s (12 atoms, 36 k-points, spin-polarised) to 74 s (24 atoms, 144 k-points, spin-polarised) on 16 vCPUs, summing to 13 min.", "r²SCAN+U+rVV10 relaxation, 3 runs (12 atoms, spin-polarised): from 98 s (100 k-points, 9 steps) to 5.0 min (84 k-points, 26 steps) on 16 vCPUs (Intel Xeon), summing to 9.0 min.", "r²SCAN+U+rVV10 single point with band energies, 2 runs (12 atoms, 288 k-points, spin-polarised): 80 s (bands at 29 k-points) and 2.1 min (bands at 403 k-points) on 16 vCPUs (Intel Xeon).", "Together these used 8.6 vCPU-hours."]}}